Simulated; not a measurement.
{"formula": "PbZrO3", "space_group": "Pm-3m", "property": "large polarons", "method": {"name": "r²SCAN, by Fröhlich's model and Feynman's solution of it, from the band masses, the Born charges and the vibrations at Γ", "program": "dft", "known_error": "In our tests on six simple semiconductors and halides, the electrons' coupling lay within 20% of the value that follows from measurements in five (listed by Devreese, arXiv:cond-mat/0004497) and was half of it in CuCl (whose measured phonon we took from memory), and holes, edges of d or f bands and compounds of Pb, Bi or Po weren't tested."}, "notes": ["Spin–orbit coupling is left out. Where the edge is made of the p, d or f levels of Pb, it can change a mass severalfold, and the other values change with the mass.", "Masses are in electron masses, at the polar phonons' energy from each band edge, and α is the Fröhlich coupling. The model leaves out short-range forces, which can trap a carrier whatever its α.", "The remaining notes are on the crystal's structure and ground state.", "The gap in r²SCAN is typically 20 to 30% too narrow, by our tests.", "With spin–orbit coupling a gap in r²SCAN is usually too narrow, so it needn't be nearer the real one than the gap without."], "caution": "Some of these results are doubtful; see the notes after them.", "values": {"electron_frohlich_coupling": null, "electron_polaron_binding_meV": null, "electron_polaron_mass_m_e": null, "hole_frohlich_coupling": null, "hole_polaron_binding_meV": null, "hole_polaron_mass_m_e": null, "mean_longitudinal_polar_phonon_meV": null}, "structure": {"cell": {"a": 4.16}, "sites": [["Pb", "1a", 0, 0, 0], ["Zr", "1b", 0.5, 0.5, 0.5], ["O", "3c", 0, 0.5, 0.5]], "relaxed_in": "r²SCAN", "starting_structure": "a calculated one from the Materials Project"}, "ground_state": {"method": "r²SCAN", "program": "dft", "energy_above_hull_meV_per_atom": 92, "magnetic_order": "none"}, "notes_on_the_results": {"notes": ["A vibration at Γ is imaginary, at 135i cm⁻¹, so the crystal would distort. That vibration's kinetic energy is 69% O and 27% Pb.", "ε∞ is 6.17. What follows is for the undistorted crystal, and leaves out any vibration that stays imaginary with the long wave's own field. By the others, 1/ε∞ − 1/ε₀, as a mean over directions, is 0.224, which is over 1/ε∞, as it can be only in an unstable crystal. The longitudinal polar modes that screen most lie between 10 and 86 meV. One mean stands for them only roughly. Of all this, only ε∞ counts as a value.", "Electrons, at X: the conductivity mass is 0.29, and α uses ⟨√m⟩² = 0.30. Summed over the polar modes, α is 2.64, and with a mean phonon of 35 meV the length √(ħ/2mω) is 19.1 Å. The polaron is bound by 96.1 meV, and its mass is 0.51. None of these numbers for the electrons counts as a value, since the crystal would distort.", "Holes, at M: the conductivity mass is 1.7, and α uses ⟨√m⟩² = 2.2. Summed over the polar modes, α is 7.16, and with a mean phonon of 35 meV the length √(ħ/2mω) is 7.1 Å. The polaron is bound by 293 meV, and its mass is 170. With the band's anisotropy, the coupling is taken to add to the polaron's mass as α = 9.84 would in a round band. By direction and band, the masses run from about 1.1 to 27 or more, so one mass stands for them only roughly. The polaron's binding and mass are unsure, since so strongly coupled a carrier may well trap itself and hop, which a large polaron's model doesn't describe. None of these numbers for the holes counts as a value, since the crystal would distort, and since in r²SCAN another valley, or a flat stretch of the band, lies within 0.05 eV of their edge, and the model leaves that out.", "The remaining notes are on the crystal's structure and ground state.", "Another structure of this formula, a measured one (COD 2003071) in space group Pbam, lies 58 meV per atom below the crystal."]}, "run_times": {"this_property": ["r²SCAN DFPT Γ-point phonons, permittivity and Born charges with their ground state (5 atoms, 256 k-points, 256-point k-mesh for the field's response in a reduced basis): 59 s on 4 vCPUs (AMD EPYC).", "r²SCAN single point with band energies, 5 runs (5 atoms, 128 k-points): from 1 s (bands at 56 k-points) to 1 s (bands at 9 k-points) on 4 vCPUs (AMD EPYC), summing to 5 s.", "Together these used 4.3 vCPU-minutes."]}}